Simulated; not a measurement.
{"formula": "ErSi", "space_group": "Cmcm", "property": "relaxed structure and formation energy", "method": {"name": "r²SCAN", "program": "our DFT code", "known_error": "On compounds of trivalent lanthanides with 4f in the core in our tests, it missed measured volumes by 1.5% and five formation enthalpies by 0.1 eV per atom on average. Its competing phases and elements may have used one too. Put on one zero, their energies agreed within 0.13 meV per atom in nine of ten, but about one magnetic run in fifty ended in another state."}, "notes": ["A learned potential took the relaxation's first steps, and DFT finished it. No distortion of lower symmetry was looked for, except any that an order of spins or orbitals brings, so the crystal may be unstable against one.", "The hull is built from a list of measured and predicted phases of these elements, in the same method. Most of those were relaxed by a learned potential and then loosely by DFT, which in a few left the potential's cell as it was.", "The states at the Fermi level are averaged over about 0.1 eV.", "Er is calculated as trivalent, with its 4f electrons held in the core, so their moment and levels are left out. Its PAW file is pslibrary's, regenerated with an added f projector that was set by agreement with VASP."], "caution": "Some of these results are doubtful; see the notes after them.", "structure": {"cell": {"a": 4.221, "b": 10.402, "c": 3.795}, "sites": [["Er", "4c", 0, 0.1403, 0.25], ["Si", "4c", 0, 0.423, 0.25]], "relaxed_in": "r²SCAN", "before_relaxation": {"source": "a measured one from the Crystallography Open Database", "space_group": "Cmcm", "cell": {"a": 4.195, "b": 10.353, "c": 3.779}, "sites": [["Er", "4c", 0, 0.142, 0.25], ["Si", "4c", 0, 0.413, 0.25]]}}, "values": {"formation_energy_eV_per_atom": -0.89, "energy_above_hull_meV_per_atom": 0, "band_gap_eV": 0.0, "states_at_fermi_level_per_eV_per_atom": 0.45, "unenhanced_sommerfeld_coefficient_mJ_per_K2_per_mol_of_atoms": 1.06, "density_g_per_cm3": 7.79, "volume_Å3_per_atom": 20.83, "magnetic_order_without_4f_moments": "none", "dimensions_of_bonding": 3, "is_polar": false, "nearest_neighbours_Å": {"Si–Si": 2.48, "Er–Si": 2.91}, "neighbours": {"Er": "7 Si (4 at 2.91, 1 at 2.94 and 2 at 3.09 Å) and 6 Er (2 at 3.48 and 4 at 3.64 Å)", "Si": "2 Si at 2.48 Å (100° apart) and 7 Er (4 at 2.91, 1 at 2.94 and 2 at 3.09 Å)"}, "lowest_mixture_of_other_formulas": [{"formula": "Er11Si10", "space_group": "I4/mmm", "share_of_atoms": 0.656, "formation_energy_eV_per_atom": -0.823, "structure_is_by_analogy": true}, {"formula": "Er5Si6", "space_group": "Cmmm", "share_of_atoms": 0.344, "formation_energy_eV_per_atom": -0.817, "structure_is_from": "Alexandria"}], "energy_above_that_mixture_meV_per_atom": -69}, "measured": ["Measured at an unlisted temperature: a = 4.195 Å, b = 10.353 Å and c = 3.779 Å (Thuéry et al., Journal of Magnetism and Magnetic Materials 109, 197, 1992; COD 1528129). The relaxed volume is 1.5% larger. In the measured cell, the relaxed fractional coordinates put every atom within 0.11 Å of its measured place. One Si atom's 2 nearest Si in the measured crystal lie at a mean of 2.61 Å, and in the relaxed one the same atoms lie at a mean of 2.48 Å. Either the calculation or the measurement may be at fault, since published coordinates are often much less sure than the cell.", "The measured magnetic order is antiferromagnetic, doubling the 4.2 Å and 3.8 Å axes, by neutron diffraction, on a powder, at low temperature (Nguyen et al., Journal de Physique, 1984). The calculation holds the 4f electrons of Er in the core, and so leaves out their moments.", "The measured Néel temperature is 11.5 K, by neutron diffraction, on a powder (Nguyen et al., Journal de Physique, 1984). The calculation holds the 4f electrons of Er in the core, and so leaves out their moments.", "The measured direction of the moments is along the 4.2 Å axis, by neutron diffraction, on a powder (Nguyen et al., Journal de Physique, 1984). The calculation holds the 4f electrons of Er in the core, and so leaves out their moments.", "A real order can be non-collinear, or repeat over a longer distance than any of the few arrangements that are calculated.", "Measured: density 7.852 g/cm³ (TlI type, X-ray).", "Measured: volume 20.49 Å³/atom (diffraction)."], "notes_on_the_results": {"notes": ["The formation energy is relative to hcp Er (with weak ferromagnetic 5d moments in r²SCAN; another order or stacking of that metal may lie slightly lower) and diamond Si.", "Another structure of this formula, one from the Materials Project in space group Pnma, lies 1 meV per atom below the crystal, which counts as a tie, and has nearly the same volume.", "The relaxed crystal is itself among the listed phases, one from the Materials Project, and the Materials Project or the COD lists a sample in its space group.", "Formation energies here have false steps from one lanthanide to the next. The energy above the hull mostly cancels these steps. These calculations overstate the lanthanides' contraction. In our r²SCAN tests against measured cells, insulators' volumes were typically 2% too large with Pr or Nd and 1 to 2% too small with Dy to Tm, against 0.5% too large with Y, La or Lu.", "No lower state came from starting with parallel or opposed spins.", "In r²SCAN the crystal came out without moments, but a metal with much Er can have a lower state with weak 5d moments, as the element has. Its formation energy, and any height above the hull, would then be slightly too high."]}, "run_times": {"relaxation_and_ground_state": ["Our DFT code, r²SCAN single point, 10 runs: from 3 s (4 atoms, 432 k-points, light settings) to 7 s (8 atoms, 216 k-points, spin-polarised, light settings) on 4 vCPUs (AMD EPYC), summing to 52 s.", "Our DFT code, r²SCAN single point, 2 runs (8 atoms, spin-polarised, light settings): 6 s (240 k-points) and 7 s (200 k-points) on 16 vCPUs.", "Our DFT code, r²SCAN relaxation (4 atoms, 448 k-points, 5 steps): 10 s on 4 vCPUs (AMD EPYC).", "Our DFT code, r²SCAN relaxation (4 atoms, 2,600 k-points, 5 steps): 15 s on 16 vCPUs (Intel Xeon).", "Our DFT code, r²SCAN single point with band energies (4 atoms, 576 k-points, bands at 415 k-points): 12 s on 4 vCPUs (AMD EPYC).", "Together these used 12 vCPU-minutes."]}}